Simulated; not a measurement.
{"formula": "PbO", "space_group": "Pbcm", "property": "point defect", "of": {"defect": "interstitial Pb"}, "method": {"name": "HSE06 supercell at one k-point, with the atoms held where r²SCAN+rVV10 left them after a search in PBEsol, and corrected for its size", "program": "VASP 6.6.1, with our DFT code for the band gap and the permittivities, and pydefect 0.10.1 for the correction", "known_error": "This sort of defect wasn't checked systematically, but donors' levels deeper than 0.1 eV were 0.3 eV from measured ones on average, and anion vacancies' 0.5 eV."}, "notes": ["Charges from +4 to 0 were calculated, in a supercell of 64 atoms whose images lie 11.1 Å apart. There, at one mean-value k-point, away from Γ, VASP relaxed 15 defect structures with PBEsol, and then, with r²SCAN+rVV10, the best at each charge that the defect held. A relaxation stops, often at its first step in the second functional, once it is predicted to gain under 4 meV more in the first or 8 meV in the second, and that gain is counted. One that runs out of steps may have up to 50 meV left. The size correction (after Kumagai and Oba) uses a static permittivity of 9 to over 200 by axis.", "Each charge's spin was chosen at a k-point that splits degenerate levels, and in PBEsol unless another came close there, so a higher one may be the true one. Only the nearest neighbours are listed, so longer bonds may be left out.", "The remaining notes are on the crystal's structure and ground state.", "The crystal's relaxation began in space group Pca2_1 with 8 atoms in the primitive cell, and ended within 0.03 Å of the higher symmetry of space group Pbcm.", "The gap in r²SCAN+rVV10 is typically 20 to 30% too narrow, by our tests.", "With spin–orbit coupling a gap in r²SCAN+rVV10 is usually too narrow, so it needn't be nearer the real one than the gap without."], "caution": "Some of these results are doubtful; see the notes after them.", "values": {"host_band_gap_eV": 2.96, "stable_charges": [4, 3, 2, 1, 0], "further_charges_may_be_stable": true, "transition_levels": [{"charges": "+4/+3", "above_valence_band_eV": 0.46, "below_conduction_band_eV": 2.49}, {"charges": "+3/+2", "above_valence_band_eV": 0.54, "below_conduction_band_eV": 2.41}, {"charges": "+2/+1", "above_valence_band_eV": 2.12, "below_conduction_band_eV": 0.84}, {"charges": "+1/0", "above_valence_band_eV": 2.19, "below_conduction_band_eV": 0.77}]}, "structure": {"cell": {"a": 5.93, "b": 5.508, "c": 4.706}, "sites": [["Pb", "4d", 0.2298, 0.0109, 0.25], ["O", "4d", 0.1329, 0.407, 0.25]], "relaxed_in": "r²SCAN+rVV10", "starting_structure": "a calculated one from the Materials Project"}, "ground_state": {"method": "r²SCAN+rVV10", "program": "our DFT code", "energy_above_hull_meV_per_atom": 0, "magnetic_order": "none"}, "notes_on_the_results": {"notes": ["VASP then ran HSE06 on five of the defect's structures and on the perfect cell, with the atoms held. Those are the states that were stable in r²SCAN or might become so, and the hybrid hasn't tested any other charge. The valence-band top is the perfect cell's highest level, moved by r²SCAN's step from its k-point to the true top, and the gap of 3.0 eV is HSE06's by our DFT code. These values leave out spin–orbit coupling, which narrows the ground state's gap by 0.12 eV.", "As the Fermi level rises through the gap, the defect's charge goes from +4 to +3, then +2, then +1, then 0. (+4/+3) lies 0.46 eV above the valence-band top and 2.49 eV below the conduction-band bottom. (+3/+2) lies 0.54 eV above the valence-band top and 2.41 eV below the conduction-band bottom. (+2/+1) lies 2.12 eV above the valence-band top and 0.84 eV below the conduction-band bottom. (+1/0) lies 2.19 eV above the valence-band top and 0.77 eV below the conduction-band bottom. No negative state was found to be stable in the gap.", "Counting from the valence-band top, the study from r²SCAN+rVV10's energies, in the same gap, has (+4/+3) at 0.48 eV; (+3/+2) at 0.60 eV; (+2/+1) at 2.06 eV; (+1/0) at 2.13 eV.", "At a charge of +2, it has 1 O at 2.31 Å, and one Pb atom has moved 0.8 Å away from it. At a charge of +1, with one unpaired electron and 53% of the atoms' spin on three Pb, it has 4 O at 2.33 to 2.38 Å, and 2 Pb atoms have moved 1.1 to 1.2 Å away from it. At a charge of +3, with one unpaired electron and 62% of the atoms' spin on three Pb and four O, it has 2 O at 2.22 to 2.31 Å, and one Pb atom has moved 0.9 Å away from it. At a charge of 0, it has 4 O at 2.37 to 2.52 Å, and 2 Pb atoms have moved 1.2 Å away from it. At a charge of +4, it has 2 O at 2.19 to 2.26 Å, and one Pb atom has moved 0.9 Å away from it.", "No run was made at a negative charge, since the search stops where PBEsol shows no level of the defect's own for more electrons, so such a state isn't ruled out.", "The charges +3 and +1 are stable by 0.04 eV at most, which is within this method's error, so they may not all be stable. In such a compound of Pb, HSE06's gap may be too wide as well as too narrow, and the levels' depths err with it."]}, "run_times": {"this_property": ["Our DFT code, r²SCAN single point, 2 runs (8 atoms): 5 s (72 k-points) and 8 s (240 k-points) on 4 vCPUs (AMD EPYC 9R45).", "Our DFT code, r²SCAN single point with band energies, 4 runs (8 atoms): from 6 s (72 k-points, bands at 15 k-points) to 11 s (72 k-points, bands at 91 k-points) on 4 vCPUs, summing to 37 s.", "Our DFT code, r²SCAN single point with band energies (8 atoms, 72 k-points, bands at 49 k-points): 4 s on 16 vCPUs (AMD EPYC).", "Our DFT code, HSE06 single point with band energies (8 atoms, 64 k-points, bands at 5 k-points): 53 s on 16 vCPUs (AMD EPYC).", "Our DFT code, r²SCAN DFPT Γ-point phonons, permittivity and Born charges with their ground state (8 atoms, 96 k-points, further k-points of its own for the field's response): 1.8 min on 4 vCPUs (Intel Xeon Platinum 8375C).", "Our DFT code, r²SCAN DFPT Γ-point phonons with their ground state (8 atoms, 384 k-points): 72 s on 4 vCPUs (AMD EPYC 9R45).", "pydefect, finite-size charge corrections, 21 runs: 2 to 4 s each on 4 vCPUs (AMD EPYC), summing to 61 s.", "Its runs, timed or not, include those on the perfect crystal, and the semilocal search for the defect's structures."]}}